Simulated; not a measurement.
{"material": "amorphous SiO₂/largely crystalline HfO₂ with an oxide layer of 50% Mg and 50% Po, at 10.9×10¹⁴ cations/cm²", "family": "thinner and thicker dipole layers between amorphous silica and largely crystalline hafnia", "design": {"dopant": "Mg", "codopant": "Po", "share": 50, "cations": 12}, "added_cations_1e14_per_cm2": {"Mg": 5.44, "Po": 5.44}, "method": "Learned potentials made this structure. NEP89 quenched the two films, and PET-MAD relaxed them, and then, with every mass set to 25 u, melted the middle of the stack at 5000 K, held it at 3200 K for 4.5 ps, cooled it to 1400 K in 9 ps and then to 100 K, and relaxed it. r²SCAN at 500 eV (PAW, Γ point, dipole correction) then relaxed it for up to 12 steps, towards 0.12 eV/Å. Atoms tagged 0 stayed where the potentials put them, and those tagged 2 moved as one body. The undoped stacks' and crystalline oxides' values were calculated beforehand in the DFT code, with the same PAW files. A threshold shift is the vacuum step of a blank, which is the same stack with a layer of HfO₂, less this stack's. The blank's layer has as many cations as this one. What HSE06 adds to the blank is taken from a blank with eight. No cell was tested for whether bonds still join the silica to the hafnia.", "check_against_measurements": "At this dose the method failed its check. With La, Al and Y, mean shifts from the blank were 0.37 V off, where predicting no shift gives 0.29, though the three came out in the measured order. From the stack with no layer, which wasn't the check's zero, they were 0.20 V off. The measured values were interpolated or scaled from other doses, and the other elements and quantities are unchecked at this one. Measured with Mg alone, in other stacks: −0.2 V (Ritzenthaler et al., ICICDT 2015) and −0.5 V (Sato et al., VLSI Symposium 2008), both at unknown doses. No measured shift was compared for Po.", "limits": "There is no silicon channel, gate metal or fixed charge, and the layer was put at the interface by hand. The potentials have no explicit long-range electrostatics. PET-MAD's energies favour large dipoles more than r²SCAN's do, so it probably exaggerates differences between layers. The slab's free faces can set its gap. The melt's height is fixed by an assumed volume for each oxide, which the added thickness mostly repeats.", "note": "This is one small glass. Its step scatters from glass to glass by 0.6 to 1.2 V, depending on the layer, so only the mean of many is a prediction. A state's shares are as the DFT code divides it among the atoms, and another division would give other shares.", "zero_of_the_shifts": "The blank only adds HfO₂ to HfO₂, which should shift nothing, yet its vacuum step lies 0.41 ± 0.05 V from that of the stack with no layer, for an unknown cause. So the zero of these shifts is unsure by about that much, and those from the blank were mostly more negative than the measured ones.", "threshold_shift_of_all_cells_V": {"mean": -0.661, "standard_error": 0.072, "cells": 127, "mean_from_the_stack_with_no_layer": -0.252}, "r2SCAN": {"vacuum_step_hafnia_less_silica_eV": -0.223, "slab_gap_eV": 2.643, "highest_filled_state_shares": {"Si": 0.0, "O": 0.94, "Hf": 0.05, "Po": 0.01, "Mg": 0.0}, "lowest_empty_state_shares": {"Si": 0.0, "O": 0.49, "Hf": 0.04, "Po": 0.44, "Mg": 0.02}, "threshold_shift_V": -2.027, "largest_force_left_eV_per_angstrom": 0.301, "dopants": {"Mg": {"effective_coordination_number": 3.84, "oxygen_bond_angstrom": 1.991, "share_of_its_oxygens_on_Si": 0.52, "share_of_its_oxygens_on_Hf": 0.24}, "Po": {"effective_coordination_number": 3.97, "oxygen_bond_angstrom": 2.094, "share_of_its_oxygens_on_Si": 0.05, "share_of_its_oxygens_on_Hf": 0.58}}, "Si_O_Si_bridges": 43, "oxygens_on_one_Si": 9, "O_O_bonds": 0}, "structure_from_the_learned_potentials": {"cell_angstrom": [10.5, 10.5, 30.0], "elements": "Si O O O O Si Si O O O Si O Si O O Si Si O Si Si O O O O O O O Si O O Si O O O O O O O Si O Si Si O O Si O Si O O O O Si O O O O Si O O O Si O O Si O O Si O O Si Si Si O Hf Hf O O O O O O O O Hf O Hf O O O O O Hf O Hf O Hf O O O O O Hf Hf O O Hf Hf O O O O O Hf Hf O O O O Hf Hf O O O O Hf Hf O O O O Hf Hf O O Hf Hf O Hf Hf O O O Hf O O Po O O Mg Mg O O O Mg Mg O O O Po O O Po Po O O O Mg O O O Po Po O Mg", "tags": "000001011011011100101010101100101100001101100101011011011110000110100100221222121111112221212121122121112212111222111122122112111222222112212211111111111111111111111111111111", "positions_angstrom": [[2.89, 8.423, 5.85], [7.888, 6.806, 6.198], [8.286, 2.009, 7.177], [9.665, 8.575, 5.702], [4.387, 8.602, 5.275], [0.502, 2.888, 12.851], [6.776, 9.222, 8.732], [4.193, 3.038, 10.052], [2.389, 4.192, 11.029], [8.072, 8.752, 7.868], [0.591, 9.585, 12.362], [0.296, 5.556, 10.339], [1.938, 3.24, 6.917], [6.97, 0.188, 9.382], [5.976, 4.975, 11.226], [9.201, 5.534, 9.981], [1.843, 8.073, 8.391], [3.144, 2.26, 6.438], [8.647, 7.442, 12.29], [1.388, 6.0, 6.392], [6.491, 2.301, 10.701], [4.971, 0.527, 5.685], [0.489, 10.237, 13.822], [1.742, 9.541, 5.493], [8.468, 4.177, 10.519], [8.966, 5.626, 8.386], [8.585, 6.753, 10.802], [7.188, 3.988, 11.509], [0.643, 9.047, 7.85], [0.4, 2.81, 6.613], [10.167, 1.199, 10.389], [2.182, 4.626, 6.154], [6.098, 10.448, 11.883], [4.497, 8.064, 11.668], [7.006, 9.18, 5.44], [5.868, 2.868, 6.129], [1.496, 6.551, 7.923], [10.315, 5.756, 6.094], [2.851, 7.977, 11.45], [6.298, 8.09, 9.709], [8.16, 8.385, 6.273], [7.108, 0.717, 10.878], [7.201, 8.187, 12.317], [10.125, 0.452, 6.222], [8.85, 5.644, 6.763], [0.106, 2.498, 11.282], [0.329, 9.528, 6.312], [2.327, 8.163, 9.923], [4.987, 1.571, 8.189], [8.68, 0.891, 11.064], [2.279, 6.531, 11.97], [9.874, 1.693, 7.194], [0.543, 10.474, 10.974], [1.198, 6.692, 16.679], [2.157, 7.042, 5.415], [0.616, 4.556, 12.814], [5.783, 8.91, 12.486], [3.874, 5.515, 9.211], [2.142, 9.065, 12.36], [5.635, 9.435, 7.605], [4.702, 1.822, 6.596], [6.578, 3.609, 8.491], [3.113, 8.473, 7.467], [1.301, 5.304, 11.562], [1.964, 2.229, 13.173], [1.97, 3.516, 8.502], [3.091, 4.191, 9.526], [10.328, 1.296, 8.679], [8.047, 4.34, 6.299], [5.563, 2.614, 9.293], [7.188, 3.207, 7.021], [5.518, 9.542, 5.991], [3.478, 2.142, 22.898], [10.477, 0.672, 24.291], [3.107, 7.496, 17.109], [6.973, 2.142, 22.902], [5.222, 4.629, 24.667], [5.228, 7.071, 24.718], [5.149, 3.52, 20.894], [5.229, 9.879, 24.664], [3.699, 6.069, 15.682], [6.514, 5.112, 15.44], [8.902, 5.026, 16.27], [3.427, 10.025, 20.591], [5.167, 8.716, 21.006], [10.414, 5.005, 20.613], [10.474, 4.67, 22.71], [10.472, 7.393, 22.905], [10.482, 9.921, 22.706], [8.746, 3.522, 21.022], [1.73, 9.876, 24.662], [5.305, 7.582, 19.245], [3.475, 4.671, 22.712], [3.334, 5.097, 20.441], [10.475, 2.145, 22.904], [6.968, 4.997, 20.559], [1.626, 6.002, 20.625], [3.475, 7.391, 22.908], [8.723, 4.63, 24.666], [5.189, 6.064, 20.699], [6.98, 7.389, 22.899], [8.79, 2.187, 19.359], [8.737, 7.661, 19.226], [1.788, 3.515, 21.062], [1.729, 1.818, 24.714], [3.478, 0.672, 24.289], [1.68, 2.206, 19.556], [8.721, 7.074, 24.725], [1.774, 8.834, 21.114], [2.982, 3.741, 18.709], [8.719, 8.754, 21.06], [3.481, 9.916, 22.707], [6.976, 5.923, 24.295], [8.724, 3.26, 23.193], [7.079, 3.648, 19.059], [3.588, 9.005, 18.79], [9.943, 5.966, 18.701], [6.785, 10.442, 16.455], [6.974, 0.674, 24.293], [8.725, 8.509, 23.19], [5.194, 0.731, 20.8], [1.723, 4.626, 24.666], [8.729, 9.882, 24.658], [0.046, 3.575, 19.08], [5.351, 2.199, 19.387], [1.725, 8.507, 23.19], [10.25, 0.345, 16.269], [1.798, 0.788, 20.921], [10.337, 8.783, 19.048], [5.223, 1.823, 24.72], [5.224, 3.262, 23.193], [5.228, 8.508, 23.191], [1.719, 7.068, 24.72], [6.976, 9.919, 22.709], [10.471, 5.922, 24.296], [7.013, 10.176, 20.623], [8.779, 0.747, 20.81], [1.726, 3.26, 23.19], [3.472, 5.921, 24.298], [6.921, 6.245, 18.758], [8.723, 1.822, 24.72], [6.976, 4.667, 22.711], [0.06, 10.014, 20.57], [7.001, 1.122, 19.125], [8.548, 9.495, 14.749], [8.374, 1.125, 15.634], [7.515, 3.634, 12.996], [10.145, 2.529, 14.171], [1.172, 1.253, 14.858], [7.151, 4.721, 17.354], [5.137, 7.979, 17.087], [8.594, 2.326, 17.244], [6.998, 8.809, 19.132], [3.464, 3.109, 12.364], [3.069, 0.014, 17.442], [5.388, 8.912, 14.036], [2.536, 1.687, 16.349], [2.127, 9.158, 16.425], [3.482, 3.498, 16.618], [9.961, 8.425, 12.223], [8.742, 8.14, 17.025], [10.394, 8.828, 15.756], [0.197, 4.966, 17.149], [3.632, 6.342, 18.709], [8.681, 6.134, 20.761], [4.212, 3.858, 13.994], [5.376, 6.482, 10.09], [8.744, 6.447, 13.515], [3.458, 1.182, 18.983], [5.244, 2.918, 17.305], [5.041, 5.69, 14.211], [6.893, 8.512, 15.807], [0.074, 1.072, 19.097], [8.325, 4.8, 14.369]]}, "structure_after_r2SCAN": {"cell_angstrom": [10.5, 10.5, 30.0], "elements": "Si O O O O Si Si O O O Si O Si O O Si Si O Si Si O O O O O O O Si O O Si O O O O O O O Si O Si Si O O Si O Si O O O O Si O O O O Si O O O Si O O Si O O Si O O Si Si Si O Hf Hf O O O O O O O O Hf O Hf O O O O O Hf O Hf O Hf O O O O O Hf Hf O O Hf Hf O O O O O Hf Hf O O O O Hf Hf O O O O Hf Hf O O O O Hf Hf O O Hf Hf O Hf Hf O O O Hf O O Po O O Mg Mg O O O Mg Mg O O O Po O O Po Po O O O Mg O O O Po Po O Mg", "tags": "000001011011011100101010101100101100001101100101011011011110000110100100221222121111112221212121122121112212111222111122122112111222222112212211111111111111111111111111111111", "positions_angstrom": [[2.89, 8.423, 5.85], [7.888, 6.806, 6.198], [8.286, 2.009, 7.177], [9.665, 8.575, 5.702], [4.387, 8.602, 5.275], [0.469, 2.914, 12.768], [6.776, 9.222, 8.732], [4.168, 3.056, 10.04], [2.356, 4.262, 10.962], [8.072, 8.752, 7.868], [0.48, 9.631, 12.274], [0.234, 5.667, 10.38], [1.938, 3.24, 6.917], [7.046, 0.211, 9.304], [5.956, 4.996, 11.187], [9.156, 5.594, 9.977], [1.843, 8.073, 8.391], [3.144, 2.26, 6.438], [8.568, 7.486, 12.131], [1.388, 6.0, 6.392], [6.478, 2.319, 10.651], [4.971, 0.527, 5.685], [0.283, 10.366, 13.637], [1.742, 9.541, 5.493], [8.45, 4.234, 10.53], [8.966, 5.626, 8.386], [8.448, 6.868, 10.614], [7.141, 3.968, 11.454], [0.643, 9.047, 7.85], [0.4, 2.81, 6.613], [10.172, 1.233, 10.354], [2.182, 4.626, 6.154], [6.108, 10.458, 11.742], [4.412, 8.071, 11.513], [7.006, 9.18, 5.44], [5.868, 2.868, 6.129], [1.496, 6.551, 7.923], [10.315, 5.756, 6.094], [2.765, 8.006, 11.44], [6.254, 8.164, 9.756], [8.16, 8.385, 6.273], [7.139, 0.751, 10.795], [7.067, 8.118, 12.346], [10.125, 0.452, 6.222], [8.85, 5.644, 6.763], [0.11, 2.561, 11.182], [0.329, 9.528, 6.312], [2.251, 8.167, 9.92], [4.987, 1.571, 8.189], [8.687, 0.964, 11.057], [2.275, 6.547, 11.977], [9.874, 1.693, 7.194], [0.543, 10.488, 10.86], [1.015, 6.87, 16.291], [2.157, 7.042, 5.415], [0.637, 4.571, 12.793], [5.686, 8.944, 12.296], [3.899, 5.517, 9.136], [2.029, 9.069, 12.343], [5.635, 9.435, 7.605], [4.702, 1.822, 6.596], [6.578, 3.609, 8.491], [3.113, 8.473, 7.467], [1.274, 5.347, 11.553], [1.907, 2.225, 13.08], [1.97, 3.516, 8.502], [3.083, 4.226, 9.492], [10.328, 1.296, 8.679], [8.047, 4.34, 6.299], [5.537, 2.639, 9.274], [7.188, 3.207, 7.021], [5.518, 9.542, 5.991], [3.257, 2.243, 22.373], [10.256, 0.772, 23.766], [2.907, 7.66, 16.653], [6.752, 2.242, 22.378], [5.002, 4.73, 24.143], [5.008, 7.171, 24.194], [4.924, 3.645, 20.409], [5.008, 9.979, 24.139], [3.468, 6.233, 15.196], [6.327, 5.355, 15.065], [8.728, 5.13, 15.982], [3.219, 10.171, 20.109], [4.931, 8.842, 20.517], [10.221, 5.108, 20.131], [10.254, 4.77, 22.186], [10.251, 7.494, 22.381], [10.262, 10.021, 22.182], [8.558, 3.621, 20.486], [1.509, 9.976, 24.137], [5.074, 7.689, 18.802], [3.254, 4.771, 22.188], [3.115, 5.227, 19.986], [10.254, 2.245, 22.38], [6.741, 5.096, 20.099], [1.417, 6.129, 20.187], [3.255, 7.491, 22.383], [8.502, 4.73, 24.142], [4.972, 6.182, 20.24], [6.759, 7.49, 22.375], [8.553, 2.301, 18.838], [8.444, 7.694, 18.766], [1.523, 3.633, 20.531], [1.509, 1.918, 24.19], [3.257, 0.772, 23.764], [1.478, 2.327, 19.026], [8.501, 7.174, 24.201], [1.52, 8.968, 20.526], [2.782, 3.899, 18.254], [8.61, 8.859, 20.49], [3.261, 10.016, 22.183], [6.755, 6.024, 23.77], [8.503, 3.36, 22.668], [6.834, 3.748, 18.604], [3.45, 9.143, 18.32], [9.845, 6.163, 18.276], [6.535, 10.574, 16.029], [6.754, 0.774, 23.769], [8.504, 8.61, 22.666], [5.009, 0.866, 20.335], [1.502, 4.726, 24.142], [8.509, 9.983, 24.134], [-0.158, 3.726, 18.499], [5.157, 2.324, 18.914], [1.504, 8.607, 22.666], [9.971, 0.604, 16.065], [1.567, 0.924, 20.408], [10.011, 9.043, 18.256], [5.002, 1.923, 24.196], [5.004, 3.362, 22.668], [5.008, 8.608, 22.667], [1.498, 7.169, 24.196], [6.755, 10.02, 22.185], [10.25, 6.022, 23.771], [6.797, 10.306, 20.121], [8.564, 0.859, 20.295], [1.506, 3.36, 22.666], [3.252, 6.022, 23.773], [6.727, 6.346, 18.331], [8.503, 1.923, 24.195], [6.756, 4.768, 22.187], [-0.148, 10.15, 20.03], [6.782, 1.22, 18.62], [8.451, 9.558, 14.603], [8.19, 1.219, 15.174], [7.431, 3.525, 12.924], [10.043, 2.59, 14.035], [1.002, 1.232, 14.753], [6.955, 4.79, 16.925], [4.96, 8.045, 16.65], [8.228, 2.5, 16.73], [6.76, 8.908, 18.676], [3.398, 3.031, 12.207], [3.116, 0.168, 16.978], [5.133, 9.048, 13.777], [2.359, 1.85, 16.082], [2.009, 9.394, 16.053], [3.283, 3.648, 16.192], [9.83, 8.507, 12.025], [8.343, 7.993, 16.674], [10.159, 9.002, 16.017], [0.045, 5.108, 16.742], [3.404, 6.482, 18.244], [8.457, 6.218, 20.307], [4.15, 3.945, 13.715], [5.36, 6.502, 10.044], [8.778, 6.367, 13.207], [3.288, 1.315, 18.551], [5.024, 3.023, 16.82], [4.849, 5.82, 13.832], [6.681, 8.647, 15.434], [-0.147, 1.224, 18.616], [8.15, 4.878, 14.149]]}, "run_times": ["melt and quench of 2 cells with the learned potential PET-MAD, 64 runs (174 atoms): 2,159 to 5,844 s each on 4 vCPUs (AMD EPYC, Intel Xeon).", "r²SCAN relaxation, 128 runs (174 atoms): 508 to 2,954 s each on 16 vCPUs (AMD EPYC, Intel Xeon).", "HSE06 single point, 4 runs (174 atoms): 959 to 1,443 s each on 16 vCPUs (AMD EPYC)."]}